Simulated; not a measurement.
{"formula": "Si3N4", "space_group": "Fd-3m", "property": "relaxed structure and ground state", "method": {"name": "HSEsol", "program": "dft", "in_general": "The crystal is relaxed with density functional theory in a plane-wave PAW code, using HSEsol, a hybrid of PBEsol with a quarter of exact exchange at short range, with spin. DFT starts from a learned potential's guess (PET-MAD or PET-OMat) where that lies near the starting structure, and from the starting structure too where the guess goes far. A few collinear magnetic orders are tried wherever a moment survives, and the relaxation keeps the starting symmetry unless such an order lowers it. All this is at 0 K, for perfectly ordered crystals, without zero-point energy, spin–orbit coupling, a Hubbard U or long-range dispersion forces. Here r²SCAN relaxes each crystal first and searches its magnetic orders. HSEsol then relaxes it again on a coarser k-mesh, and its energy is corrected to the usual mesh by the change that r²SCAN shows between the two. In HSE06, where we tested it, that leaves an error of about 2 meV per atom in an insulator, and up to 20 in a metal. Where both functionals give a crystal no moments and a gap of over 0.15 eV, and r²SCAN shows that the coarser mesh displaces its structure, that is corrected in the same way.", "caveats": ["HSEsol keeps HSE06's screening length, which HSE06's authors chose partly by its agreement with 13 solids' measured band gaps, and this crystal may have been among them."]}, "structure": {"origin_choice": 2, "cell": {"a": 7.682}, "sites": [["Si", "8a", 0.125, 0.125, 0.125], ["Si", "16d", 0.5, 0.5, 0.5], ["N", "32e", 0.2575, 0.2575, 0.2575]], "relaxed_in": "HSEsol", "starting_structure": "a calculated one from the Open Quantum Materials Database", "before_relaxation": {"space_group": "Fd-3m", "origin_choice": 2, "cell": {"a": 7.747}, "sites": [["Si", "8a", 0.125, 0.125, 0.125], ["Si", "16d", 0.5, 0.5, 0.5], ["N", "32e", 0.2574, 0.2574, 0.2574]]}}, "values": {"volume_Å3_per_atom": 8.1, "density_g_per_cm3": 4.11, "formation_energy_eV_per_atom": -1.208, "band_gap_eV": 4.75, "least_direct_gap_eV": 4.79, "magnetic_order": "none"}, "notes_on_the_results": {"notes": ["Relaxed Si₃N₄: space group Fd-3m, 14 atoms in the primitive cell, 8.10 Å³ per atom, 4.11 g/cm³", "Neighbours: Si1 has 4 N at 1.76 Å [SiN₄ tetrahedron]. Si2 has 6 N at 1.86 Å [SiN₆ octahedron, angles 86 to 94°]. N has 4 Si (1 at 1.76 and 3 at 1.86 Å). The shortest Si–Si distance is 2.72 Å.", "Formation energy: −1.208 eV per atom, from Si (space group Fd-3m) and N₂ molecules.", "Magnetism: no moments.", "r²SCAN had relaxed the crystal to 8.25 Å³ per atom.", "Band gap (HSEsol): 4.75 eV, indirect, from a point near k = (0.29, 0.29, 0) to Γ. The least direct gap is 4.79 eV, at Γ. On this structure r²SCAN's gap is 4.11 eV, and its least direct gap is 4.13 eV. Here k is in the reciprocal axes of the conventional cell."]}, "run_times": {"this_calculation": ["r²SCAN single point, 4 runs (14 atoms): from 3 s to 6 s (both of those: 7×7×7 k-mesh) on 4 vCPUs, summing to 16 s.", "r²SCAN relaxation (14 atoms, 5×5×5 k-mesh, 5 steps): 4 s on 4 vCPUs (Intel Xeon 6975P-C).", "HSEsol relaxation (14 atoms, 3×3×3 k-mesh, 4 steps): 23 s on 16 vCPUs (AMD EPYC).", "r²SCAN single point with band energies, 2 runs (14 atoms, 5×5×5 k-mesh): 4 s (bands at 9 k-points) and 7 s (bands at 30 k-points) on 4 vCPUs (AMD EPYC).", "HSEsol single point with band energies (14 atoms, 4×4×4 k-mesh, bands at 1 k-point): 14 s on 16 vCPUs (Intel Xeon).", "Together these used 12 vCPU-minutes."]}}